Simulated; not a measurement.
{"material": "amorphous SiO₂/largely crystalline HfO₂ with an oxide layer of 75% Y and 25% Lu", "family": "dipole layers between amorphous silica and largely crystalline hafnia", "design": {"dopant": "Y", "codopant": "Lu", "share": 25}, "added_cations_1e14_per_cm2": {"Lu": 1.81, "Y": 5.44}, "method": "Learned potentials made this structure. NEP89 quenched the two films, and PET-MAD relaxed them, and then, with every mass set to 25 u, melted the middle of the stack at 5000 K, held it at 3200 K for 4.5 ps, cooled it to 1400 K in 9 ps and then to 100 K, and relaxed it. r²SCAN at 500 eV (PAW, Γ point, dipole correction) then relaxed it for up to 12 steps, towards 0.12 eV/Å. Atoms tagged 0 stayed where the potentials put them, and those tagged 2 moved as one body. The undoped stacks' and crystalline oxides' values were calculated beforehand in the DFT code, with the same PAW files. A threshold shift is the vacuum step of a blank, which is the same stack with a layer of HfO₂, less this stack's.", "check_against_measurements": "This method missed its check: for six elements, differences between mean shifts were 0.32 V off, where 0.25 was allowed and predicting no change gives 0.44. That supports a large change's direction, and not its size. The other quantities are unchecked. No measured shift was compared for Lu. Measured with Y alone, in other stacks: −0.14 V for 0.1 nm of its oxide, and −0.22 V for 0.7 nm (Zheng et al., IEEE Transactions on Electron Devices, 2022).", "limits": "There is no silicon channel, gate metal or fixed charge, and the layer was put at the interface by hand. The potentials have no explicit long-range electrostatics. PET-MAD's energies favour large dipoles more than r²SCAN's do, so it probably exaggerates differences between layers. The slab's free faces can set its gap. The melt's height is fixed by an assumed volume for each oxide, which the added thickness mostly repeats.", "note": "This is one small glass. Its step scatters from glass to glass by 0.6 to 1.2 V, depending on the layer, so only the mean of many is a prediction. A state's shares are as the DFT code divides it among the atoms, and another division would give other shares.", "zero_of_the_shifts": "The blank only adds HfO₂ to HfO₂, which should shift nothing, yet its vacuum step lies 0.26 ± 0.05 V from that of the stack with no layer, for an unknown cause. So the zero of these shifts is unsure by about that much, and those from the blank were mostly more negative than the measured ones.", "threshold_shift_of_all_cells_V": {"mean": -0.288, "standard_error": 0.077, "cells": 128, "mean_from_the_stack_with_no_layer": -0.024}, "r2SCAN": {"vacuum_step_hafnia_less_silica_eV": -0.605, "slab_gap_eV": 4.514, "highest_filled_state_shares": {"Si": 0.02, "O": 0.95, "Hf": 0.01, "Y": 0.01, "Lu": 0.01}, "lowest_empty_state_shares": {"Si": 0.03, "O": 0.48, "Hf": 0.46, "Y": 0.03, "Lu": 0.0}, "threshold_shift_V": -0.768, "largest_force_left_eV_per_angstrom": 0.065, "dopants": {"Lu": {"effective_coordination_number": 5.77, "oxygen_bond_angstrom": 2.258, "share_of_its_oxygens_on_Si": 0.5, "share_of_its_oxygens_on_Hf": 0.75}, "Y": {"effective_coordination_number": 5.4, "oxygen_bond_angstrom": 2.253, "share_of_its_oxygens_on_Si": 0.4, "share_of_its_oxygens_on_Hf": 0.64}}, "Si_O_Si_bridges": 42, "oxygens_on_one_Si": 13, "O_O_bonds": 0}, "structure_from_the_learned_potentials": {"cell_angstrom": [10.5, 10.5, 29.0], "elements": "Si Si Si O Si O Si O O O O Si Si Si Si O O Si O Si Si O O Si O Si O O Si O O Si O Si O Si Si O Si Si Si O O O O O O O O Si O O O O Si O O O O O O O O O O O O O O O O O O Hf Hf O O O O O O O O O Hf O O O O O O O O Hf O O O Hf O Hf O O Hf O Hf Hf Hf O O O Hf O O Hf Hf O O Hf O O Hf Hf O O O Hf Hf O O Hf Hf O Hf O O O O Hf Hf O O Hf O O O Y O Y O O O O Y O O Y O O Y O Y Lu Lu O", "tags": "10111100011101110101110110100110100001000111000001010100100100000101011121111211211122212221211122121122112222222211222211212111121121211212122111111111111111111111", "positions_angstrom": [[3.076, 5.16, 11.298], [4.583, 10.281, 6.191], [5.856, 5.84, 11.188], [1.131, 0.775, 11.722], [1.603, 9.904, 15.778], [8.272, 3.76, 10.143], [7.96, 3.932, 8.577], [3.571, 0.845, 5.433], [2.392, 4.998, 7.695], [0.728, 2.873, 13.511], [5.896, 6.744, 9.822], [8.138, 5.717, 13.456], [2.43, 1.911, 5.95], [6.765, 1.169, 12.41], [4.986, 3.006, 10.518], [2.926, 0.632, 9.888], [4.439, 0.126, 7.794], [0.328, 4.103, 12.497], [9.932, 1.533, 7.449], [9.029, 2.509, 10.845], [1.713, 10.216, 10.635], [4.402, 5.87, 11.967], [4.771, 2.489, 8.972], [2.715, 9.215, 13.184], [5.899, 4.3, 10.668], [3.667, 1.329, 8.596], [2.996, 5.905, 9.873], [2.744, 3.464, 5.522], [8.448, 7.494, 6.748], [8.454, 7.172, 14.146], [9.123, 9.886, 14.182], [3.612, 7.319, 6.478], [1.701, 4.985, 12.164], [7.721, 10.218, 6.01], [0.664, 5.128, 5.829], [2.115, 6.365, 8.527], [6.062, 6.389, 8.217], [8.242, 1.99, 12.188], [2.249, 4.91, 6.07], [8.604, 1.15, 8.303], [9.87, 1.815, 5.846], [3.514, 3.485, 11.188], [0.774, 9.44, 9.515], [9.396, 8.089, 10.696], [9.361, 3.34, 5.508], [0.924, 1.578, 5.381], [7.606, 2.42, 8.118], [9.434, 7.773, 8.026], [8.337, 8.736, 5.708], [10.31, 8.061, 9.393], [4.711, 6.505, 7.356], [6.933, 10.132, 12.053], [7.852, 10.403, 7.622], [7.332, 4.717, 14.361], [9.651, 4.77, 6.252], [9.295, 4.494, 7.824], [0.757, 6.734, 9.296], [6.132, 10.405, 5.664], [3.072, 6.178, 5.422], [9.574, 5.057, 12.919], [4.128, 8.732, 5.892], [7.008, 7.414, 7.442], [8.808, 6.131, 5.918], [6.715, 4.896, 8.206], [2.352, 7.602, 7.488], [0.886, 0.894, 15.916], [8.712, 0.802, 5.266], [3.118, 7.86, 13.92], [2.51, 1.845, 7.577], [9.042, 1.184, 9.871], [7.143, 6.233, 12.143], [10.437, 3.231, 11.17], [8.655, 1.702, 23.66], [3.169, 6.962, 19.623], [8.531, 10.432, 19.65], [4.367, 7.222, 17.905], [6.539, 9.289, 16.364], [8.625, 3.453, 21.706], [3.158, 9.539, 16.011], [9.749, 3.597, 17.986], [0.97, 8.688, 23.734], [4.543, 8.634, 20.049], [6.984, 3.447, 17.779], [1.937, 5.153, 19.654], [4.78, 5.19, 22.19], [8.659, 8.695, 23.67], [8.622, 10.442, 21.714], [1.81, 7.035, 18.022], [5.899, 3.444, 21.894], [3.409, 1.695, 23.672], [8.628, 6.953, 21.705], [4.26, 3.401, 18.033], [0.655, 6.947, 21.905], [3.07, 3.76, 16.226], [3.265, 2.566, 14.681], [9.788, 5.252, 19.966], [3.411, 8.686, 23.66], [7.369, 6.944, 23.287], [9.469, 10.088, 17.895], [10.035, 5.199, 22.192], [7.256, 8.861, 19.574], [9.737, 6.967, 17.924], [7.364, 3.448, 23.286], [3.376, 6.924, 21.712], [8.388, 6.881, 19.505], [3.136, 10.41, 19.605], [10.035, 8.694, 22.203], [3.37, 10.447, 21.716], [3.37, 3.435, 21.707], [3.409, 5.182, 23.666], [10.036, 1.696, 22.199], [0.968, 1.697, 23.729], [0.966, 5.196, 23.724], [7.367, 10.446, 23.294], [5.787, 8.652, 18.204], [2.01, 8.674, 19.952], [0.647, 3.446, 21.908], [2.12, 10.442, 23.304], [6.22, 8.692, 23.718], [0.648, 10.444, 21.92], [8.412, 3.499, 19.455], [3.001, 3.391, 19.648], [6.214, 5.195, 23.716], [9.753, 1.664, 19.992], [8.656, 5.203, 23.657], [0.602, 5.187, 18.118], [5.62, 1.859, 18.337], [5.52, 1.747, 16.366], [4.503, 1.775, 20.08], [2.119, 6.938, 23.297], [0.582, 8.632, 18.443], [4.354, 5.24, 16.083], [4.778, 1.696, 22.196], [4.729, 10.474, 18.221], [6.216, 1.701, 23.719], [1.786, 3.323, 17.838], [7.287, 5.182, 19.706], [4.787, 8.69, 22.194], [10.209, 1.101, 14.245], [5.894, 10.445, 21.91], [7.075, 7.033, 17.858], [2.119, 3.442, 23.295], [5.901, 6.94, 21.896], [4.465, 5.263, 19.999], [0.614, 8.677, 16.235], [2.964, 7.026, 15.966], [5.568, 1.838, 11.459], [7.156, 2.93, 15.482], [1.999, 1.643, 19.772], [1.627, 5.21, 16.172], [6.366, 1.435, 13.937], [2.339, 9.021, 11.592], [8.395, 8.669, 12.438], [1.438, 9.92, 14.069], [1.722, 10.293, 18.069], [5.692, 5.288, 18.085], [3.771, 10.491, 13.257], [7.294, 1.518, 19.404], [8.698, 8.572, 16.009], [9.027, 2.019, 15.358], [5.016, 0.067, 15.218], [2.759, 1.889, 12.786], [0.48, 1.621, 18.122], [9.789, 8.652, 20.073]]}, "structure_after_r2SCAN": {"cell_angstrom": [10.5, 10.5, 29.0], "elements": "Si Si Si O Si O Si O O O O Si Si Si Si O O Si O Si Si O O Si O Si O O Si O O Si O Si O Si Si O Si Si Si O O O O O O O O Si O O O O Si O O O O O O O O O O O O O O O O O O Hf Hf O O O O O O O O O Hf O O O O O O O O Hf O O O Hf O Hf O O Hf O Hf Hf Hf O O O Hf O O Hf Hf O O Hf O O Hf Hf O O O Hf Hf O O Hf Hf O Hf O O O O Hf Hf O O Hf O O O Y O Y O O O O Y O O Y O O Y O Y Lu Lu O", "tags": "10111100011101110101110110100110100001000111000001010100100100000101011121111211211122212221211122121122112222222211222211212111121121211212122111111111111111111111", "positions_angstrom": [[3.128, 5.197, 11.265], [4.583, 10.281, 6.191], [5.878, 5.863, 11.134], [0.914, 0.748, 11.578], [1.645, 9.93, 15.628], [8.296, 3.747, 10.137], [7.96, 3.932, 8.577], [3.571, 0.845, 5.433], [2.392, 4.998, 7.695], [0.805, 2.872, 13.344], [5.897, 6.797, 9.796], [8.182, 5.662, 13.322], [2.43, 1.911, 5.95], [6.914, 1.123, 12.197], [5.038, 3.044, 10.479], [2.857, 0.718, 9.892], [4.439, 0.126, 7.794], [0.402, 4.123, 12.382], [9.932, 1.533, 7.449], [9.153, 2.525, 10.777], [1.578, 10.248, 10.479], [4.456, 5.88, 11.943], [4.771, 2.489, 8.972], [2.648, 9.175, 12.913], [5.928, 4.348, 10.585], [3.667, 1.329, 8.596], [3.044, 5.942, 9.843], [2.744, 3.464, 5.522], [8.448, 7.494, 6.748], [8.458, 7.1, 14.019], [9.091, 9.815, 13.853], [3.612, 7.319, 6.478], [1.749, 5.042, 12.101], [7.721, 10.218, 6.01], [0.664, 5.128, 5.829], [2.115, 6.365, 8.527], [6.062, 6.389, 8.217], [8.415, 1.964, 12.137], [2.249, 4.91, 6.07], [8.604, 1.15, 8.303], [9.87, 1.815, 5.846], [3.565, 3.52, 11.134], [0.713, 9.505, 9.294], [9.494, 8.098, 10.668], [9.361, 3.34, 5.508], [0.924, 1.578, 5.381], [7.606, 2.42, 8.118], [9.434, 7.773, 8.026], [8.337, 8.736, 5.708], [10.34, 8.078, 9.335], [4.711, 6.505, 7.356], [7.039, 10.159, 11.616], [7.852, 10.403, 7.622], [7.361, 4.61, 14.146], [9.651, 4.77, 6.252], [9.295, 4.494, 7.824], [0.767, 6.737, 9.289], [6.132, 10.405, 5.664], [3.072, 6.178, 5.422], [9.622, 5.041, 12.782], [4.128, 8.732, 5.892], [7.008, 7.414, 7.442], [8.808, 6.131, 5.918], [6.715, 4.896, 8.206], [2.352, 7.602, 7.488], [1.032, 0.968, 15.507], [8.712, 0.802, 5.266], [3.008, 7.75, 13.505], [2.51, 1.845, 7.577], [9.104, 1.191, 9.834], [7.2, 6.239, 12.022], [10.553, 3.296, 11.008], [8.516, 1.723, 23.176], [3.052, 6.95, 19.154], [8.416, 10.466, 19.187], [4.242, 7.212, 17.449], [6.456, 9.29, 15.943], [8.486, 3.474, 21.221], [3.189, 9.407, 15.606], [9.578, 3.634, 17.483], [0.831, 8.709, 23.249], [4.418, 8.653, 19.567], [6.876, 3.467, 17.414], [1.799, 5.137, 19.194], [4.64, 5.211, 21.705], [8.52, 8.715, 23.185], [8.483, 10.462, 21.229], [1.67, 7.008, 17.599], [5.76, 3.464, 21.409], [3.27, 1.716, 23.188], [8.489, 6.973, 21.22], [4.104, 3.379, 17.542], [0.516, 6.967, 21.42], [2.935, 3.756, 15.768], [3.387, 2.444, 14.359], [9.655, 5.277, 19.475], [3.272, 8.706, 23.176], [7.23, 6.964, 22.802], [9.409, 10.134, 17.452], [9.896, 5.219, 21.707], [7.138, 8.897, 19.071], [9.594, 7.025, 17.452], [7.224, 3.469, 22.802], [3.237, 6.945, 21.228], [8.242, 6.905, 19.04], [3.033, 10.425, 19.115], [9.896, 8.714, 21.718], [3.23, 10.468, 21.231], [3.231, 3.455, 21.222], [3.27, 5.202, 23.182], [9.897, 1.717, 21.714], [0.829, 1.717, 23.244], [0.827, 5.217, 23.24], [7.228, 10.466, 22.81], [5.652, 8.657, 17.731], [1.889, 8.72, 19.471], [0.508, 3.467, 21.423], [1.981, 10.462, 22.819], [6.081, 8.712, 23.233], [0.509, 10.464, 21.436], [8.291, 3.544, 19.013], [2.836, 3.369, 19.164], [6.075, 5.215, 23.231], [9.625, 1.7, 19.496], [8.517, 5.223, 23.172], [0.483, 5.186, 17.632], [5.511, 1.889, 17.928], [5.606, 1.738, 15.999], [4.33, 1.779, 19.618], [1.98, 6.958, 22.812], [0.465, 8.619, 18.009], [4.192, 5.232, 15.633], [4.639, 1.716, 21.711], [4.615, 10.504, 17.741], [6.077, 1.722, 23.234], [1.624, 3.362, 17.369], [7.149, 5.224, 19.26], [4.648, 8.71, 21.709], [10.276, 0.944, 13.856], [5.755, 10.466, 21.425], [6.945, 7.042, 17.392], [1.98, 3.463, 22.81], [5.762, 6.961, 21.411], [4.331, 5.272, 19.506], [0.564, 8.687, 15.847], [2.824, 7.014, 15.537], [5.709, 1.902, 11.364], [7.349, 2.785, 15.233], [1.841, 1.599, 19.191], [1.466, 5.208, 15.689], [6.531, 1.248, 13.729], [2.215, 9.019, 11.334], [8.272, 8.573, 12.244], [1.434, 9.919, 13.808], [1.688, 10.227, 17.446], [5.564, 5.295, 17.589], [3.756, 10.41, 12.92], [7.157, 1.518, 18.996], [8.625, 8.555, 15.721], [9.199, 1.821, 15.177], [4.958, 0.102, 14.884], [2.731, 1.811, 12.525], [0.272, 1.661, 17.517], [9.653, 8.67, 19.609]]}, "run_times": ["melt and quench of 2 cells with the learned potential PET-MAD, 64 runs (164 atoms): 2,551 to 5,134 s each on 4 vCPUs (AMD EPYC, Intel Xeon).", "r²SCAN relaxation, 128 runs (164 atoms): 140 to 786 s each on 16 vCPUs (AMD EPYC, Intel Xeon).", "HSE06 single point, 4 runs (164 atoms): 558 to 772 s each on 16 vCPUs (AMD EPYC)."]}